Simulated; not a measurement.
{"formula": "MgMnGe2O6", "space_group": "P2_1/c", "property": "refractive index and optical absorption", "method": {"name": "r²SCAN+U by independent particles, moved to HSE06's gap, without excitons, local fields, phonons or spin–orbit coupling", "program": "dft", "known_error": "We have no test on magnets, and in our tests on 54 other crystals with direct gaps over 1.2 eV, it missed the refractive index measured below the gap by 3% on average."}, "notes": ["In a magnet one shift for all transitions is crude, and those within an ion's own shell, which colour many such crystals, are missing.", "The onsets share the error of HSE06's gap. In our tests on eight chalcogenides of divalent manganese, HSE06 missed the measured gap by 0.3 eV on average, and was about 1 eV too narrow in the one oxide.", "The remaining notes are on the crystal's structure and ground state.", "In our tests on oxides of divalent Mn or Ni, the gap in r²SCAN with a U was mostly too narrow, by up to 1.8 eV.", "r²SCAN+U can choose the wrong magnetic order, or give one to a crystal that really has none."], "caution": "The crystal's structure or ground state is in some doubt; see the notes after the results.", "values": {"refractive_index_at_long_wavelengths": 1.79, "electronic_permittivity": 3.21, "refractive_index_at_589_nm": 1.82, "refractive_index_at_589_nm_by_polarisation": {"at 27° from c": 1.81, "along b": 1.83, "at 12° from a": 1.83}, "birefringence_at_long_wavelengths": 0.023, "birefringence_at_589_nm": 0.022, "abbe_number": 34, "onset_of_direct_absorption_at_1_per_μm_eV": 3.56, "onset_above_band_gap_eV": 0.77, "onset_of_direct_absorption_at_10_per_μm_eV": 5.36, "direct_absorption_at_589_nm_per_μm": 0, "efficiency_of_an_ideal_solar_cell_0.5_μm_thick_by_direct_absorption_percent": 1.4}, "structure": {"cell": {"a": 9.848, "b": 9.178, "c": 5.415, "beta": 104.5}, "sites": [["Mg", "4e", 0.2419, 0.0114, 0.4484], ["Mn", "4e", 0.246, 0.6535, 0.4568], ["Ge", "4e", 0.0588, 0.1629, 0.8296], ["Ge", "4e", 0.4564, 0.1578, 0.2645], ["O", "4e", 0.1107, 0.1783, 0.1749], ["O", "4e", 0.124, 0.6571, 0.7473], ["O", "4e", 0.1417, 0.0205, 0.7255], ["O", "4e", 0.3618, 0.6562, 0.1683], ["O", "4e", 0.371, 0.5063, 0.7086], ["O", "4e", 0.3865, 0.2093, 0.5281]], "relaxed_in": "r²SCAN+U (U = 1.7 eV on Mn)", "starting_structure": "a calculated one from the Materials Project"}, "ground_state": {"method": "r²SCAN+U", "program": "dft", "energy_above_hull_meV_per_atom": 21, "magnetic_order": "antiferromagnetic"}, "notes_on_the_results": {"notes": ["Every transition is moved up by 0.98 eV, which makes the least direct gap 2.80 eV, as in HSE06. That is also its band gap, to within 0.02 eV.", "The transition across r²SCAN+U's least direct gap, at Γ, is forbidden or nearly so: its Kane energy 2|p|²/m is under 0.01 eV. The first transition at that point whose mean Kane energy is 1 eV or more lies 2.03 eV higher.", "Direct absorption that is under 1 per μm, but can still matter in a thick piece, begins at the least direct gap of 2.80 eV.", "Some polarisation reaches 1 per μm at 3.49 eV, and at 3.81 eV all of them do, a spread of 0.31 eV. The first polarisation lies nearly perpendicular to the ab plane and the last at 9° from a, 84° apart.", "Sunlight (AM1.5G) offers 3.2 mA/cm² above the band gap of 2.79 eV, of which a film 500 nm thick on a mirror, with no reflection at its front, absorbs 0.6. With only the radiative loss of a perfect absorber with that gap, a film's efficiency would be 1.4%.", "The remaining notes are on the crystal's structure and ground state.", "The crystal lies 21 meV per atom above another structure of this formula, one built by analogy with a form of CaMgGe₂O₆, in space group C2/c."]}, "run_times": {"this_property": ["HSE06 single point with band energies (40 atoms, 20 k-points, bands at 7 k-points, spin-polarised): 77 s on 32 vCPUs (AMD EPYC).", "r²SCAN+U single point with independent-particle optics (40 atoms, 84 k-points, 306 bands, k·p interpolation between the k-points, spin-polarised): 6.8 min on 16 vCPUs (Intel Xeon).", "r²SCAN+U single point with independent-particle optics (40 atoms, 84 k-points, 1 k-point for the optics, 75 empty bands, spin-polarised): 84 s on 16 vCPUs (AMD EPYC).", "Together these used 2.9 vCPU-hours."]}}